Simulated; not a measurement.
{"formula": "Cs2TiSe3", "space_group": "Cmcm", "property": "band gap", "method": {"name": "HSE06, without phonons or spin–orbit coupling, but for the values that name the coupling", "program": "dft", "known_error": "In our tests on 150 semiconductors to which it gave 1 to 4 eV, HSE06 missed the measured gap by 0.3 eV on average, and was up to about 1 eV too narrow in ionic ones."}, "notes": ["Coordinates of k are in the reciprocal axes of the conventional cell."], "values": {"band_gap_eV": 1.75, "gap_type": "direct", "valence_top_at": "zone-boundary point k = (1, 0, 0)", "conduction_bottom_at": "zone-boundary point k = (1, 0, 0)", "least_direct_gap_eV": 1.75, "band_gap_with_spin_orbit_eV": 1.74}, "structure": {"cell": {"a": 12.816, "b": 9.414, "c": 6.821}, "sites": [["Cs", "8g", 0.1532, 0.1638, 0.25], ["Ti", "4c", 0, 0.5794, 0.25], ["Se", "4c", 0, 0.8296, 0.25], ["Se", "8e", 0.3672, 0, 0]], "relaxed_in": "r²SCAN+rVV10", "starting_structure": "a calculated one from the Alexandria database"}, "ground_state": {"method": "r²SCAN+rVV10", "program": "dft", "energy_above_hull_meV_per_atom": 0, "band_gap_eV": 1.16, "magnetic_order": "none"}, "notes_on_the_results": {"notes": ["The gap with spin–orbit coupling is HSE06's, less the 0.01 eV that the coupling takes from the gap in r²SCAN on this structure.", "The remaining notes are on the crystal's structure and ground state.", "An estimate puts this formula's other structure higher. It rests on a stored DFT result in the DFT code's r²SCAN, shifted by a fit to the scale of the DFT code's r²SCAN+rVV10. Only the shift depends on a structure that a learned potential relaxed."]}, "run_times": {"this_property": ["HSE06 single point with band energies (12 atoms, 36 k-points, bands at 2 k-points): 19 s on 16 vCPUs (AMD EPYC).", "r²SCAN single point, 2 runs (12 atoms): 7 s (24 k-points) and 14 s (90 k-points) on 4 vCPUs.", "r²SCAN single point with band energies (12 atoms, 24 k-points, bands at 58 k-points): 10 s on 16 vCPUs (AMD EPYC).", "r²SCAN single point with band energies (12 atoms, 24 k-points, bands at 4 k-points): 10 s on 4 vCPUs (Intel Xeon).", "r²SCAN+SOC single point with band energies (12 atoms, 24 k-points, with a search for the band edges over many further k-points): 11 s on 16 vCPUs (AMD EPYC).", "Together these used 13 vCPU-minutes.", "Of these, the runs added for a study of the band edges with spin–orbit coupling (methods run: r²SCAN, r²SCAN+SOC) used 7.7 vCPU-minutes.", "A calculation may also rest on runs that weren't added for it."]}}